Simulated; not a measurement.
{"formula": "Ti4Mn3Ru", "space_group": "Pmmm", "property": "plasma frequency and Fermi velocity", "method": {"name": "r²SCAN", "program": "The DFT code and BoltzTraP2 26.3.1", "known_error": "In our tests on 28 metals, its plasma frequencies missed the measured ones by 13% in the median and were mostly too high, most of all in the magnets Fe and FeSn, at 1.7 and 2.6 times the measured."}, "notes": ["BoltzTraP2 interpolated the bands from 315 irreducible k-points. The sums over the Fermi surface are at 300 K, without spin–orbit coupling. The plasma frequency is Drude's, unscreened. All electrons are taken to have one mean free path λ, which isn't calculated. Correlations that make electrons heavier are left out.", "These are the figures of the magnetic order that is given, and can change much with that order.", "The remaining notes are on the crystal's structure and ground state.", "r²SCAN can give a metal moments that are too large, or that the real one lacks, and can choose the wrong order."], "values": {"plasma_frequency_eV": 4.31, "rms_fermi_velocity_1e5_m_per_s": 3.97, "resistivity_times_mean_free_path_1e-16_ohm_m2": 11.6, "lowest_plasma_frequency_eV": 3.45, "highest_plasma_frequency_eV": 5.06, "resistivity_times_mean_free_path_along_best_axis_1e-16_ohm_m2": 7.9, "resistivity_times_mean_free_path_along_worst_axis_1e-16_ohm_m2": 20.6, "spin_polarisation_of_current_percent": -27}, "structure": {"cell": {"a": 3.04, "b": 4.278, "c": 8.601}, "sites": [["Ti", "1a", 0, 0, 0], ["Ti", "1c", 0, 0, 0.5], ["Ti", "2r", 0, 0.5, 0.2498], ["Mn", "1f", 0.5, 0.5, 0], ["Mn", "2s", 0.5, 0, 0.2437], ["Ru", "1h", 0.5, 0.5, 0.5]], "relaxed_in": "r²SCAN", "starting_structure": "a calculated one from the Alexandria database"}, "ground_state": {"method": "r²SCAN", "program": "dft", "energy_above_hull_meV_per_atom": 1, "magnetic_order": "ferrimagnetic"}, "notes_on_the_results": {"notes": ["The plasma frequency is 5.06 eV along a, 4.26 along b and 3.45 along c, with a root mean square of 4.31.", "The resistivity times λ is 7.90 × 10⁻¹⁶ Ω m² along a, 12.1 along b and 20.6 along c, with a harmonic mean of 11.6.", "The mean plasma frequency is 2.60 eV for the majority spin and 3.43 eV for the minority spin, which add in squares. In these sums the two spins have 0.10 and 0.53 states per eV and atom, with root-mean-square velocities of 6.08 and 3.44 × 10⁵ m/s. With one relaxation time, the current's spin polarisation is 27%, in favour of the minority spin."]}, "run_times": {"this_property": ["r²SCAN single point with band energies, 3 runs (8 atoms, 800 k-points, spin-polarised): from 32 s (bands at 130 k-points) to 60 s (bands at 315 k-points) on 16 vCPUs (Intel Xeon), summing to 2.1 min.", "BoltzTraP2, band interpolation and Boltzmann transport, 2 runs (8 atoms): 9 s (21 bands, 315 irreducible k-points) and 10 s (20 bands, 130 irreducible k-points) on 4 vCPUs (Intel Xeon).", "Together these used 34 vCPU-minutes."]}}